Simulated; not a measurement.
{"formula": "Sr4Ag2Ga", "space_group": "R-3m", "property": "orbital make-up of the electronic states", "method": {"name": "r²SCAN, with Löwdin's projections of the states", "program": "our DFT code", "known_error": "In our tests on 61 crystals, our DFT code and VASP agreed within 0.05 eV on a centre and 1 point on a share nine times in ten, but another choice of orbitals often changes a share by 10 to 60% of itself, and typically moves a centre by 0.1 eV, or by 0.3 for an early metal's d and 0.7 for a metal's p."}, "notes": ["Our DFT code projects the states on free atoms' orbitals, made orthogonal by Löwdin's method, and our own script averages over energy, so counts and shares are approximate.", "A shell's centre is the mean energy of the middle 80% of its filled states, over all its element's atoms, and its marks are the means around their 10% and 90% points. Its count includes its share of the bonds, so a formally empty shell has one too.", "Energies are from the Fermi level, and states are counted down to −12 eV, or −17 for Ga 4s and Ga 4p. A shell may have gaps between its marks, so its centre is a mean and needn't be a level. Weight in a distant band can pull a mark far out, and the centre too.", "Densities of states are of both spins, and are converged to about 5%, except beside narrow peaks and in dips. Those at the Fermi level are averaged over about 0.1 eV, so beside a steep edge they take in its tail.", "The rest of the states lies in shells that aren't named, such as most elements' outer s, or in no orbital, as between the atoms. Most metals' empty p shells aren't projected on, so their neighbours' counts and shares take in part of that weight.", "The empty d shell of Sr is projected on for the shares, and not for the counts.", "The d shell of Sr is wide enough to take in part of the neighbours' states, so its weight at the Fermi level can be too high."], "structure": {"cell": {"a": 5.518, "c": 26.766}, "sites": [["Sr", "6c", 0, 0, 0.1233], ["Sr", "6c", 0, 0, 0.3732], ["Ag", "6c", 0, 0, 0.25], ["Ga", "3a", 0, 0, 0]], "relaxed_in": "r²SCAN", "starting_structure": "a calculated one from the Alexandria database"}, "values": {"filled_shells": {"Ag 4d": {"electrons_per_atom": 9.9, "centre_eV": -4.8, "lower_mark_eV": -4.9, "upper_mark_eV": -4.7}, "Ga 4s": {"electrons_per_atom": 1.7, "centre_eV": -5.51, "lower_mark_eV": -6.1, "upper_mark_eV": -2.9}, "Ga 4p": {"electrons_per_atom": 3.4, "centre_eV": -0.83, "lower_mark_eV": -2.8, "upper_mark_eV": -0.2}}, "states_at_the_fermi_level_per_eV_per_atom": 0.62, "mean_states_per_eV_per_atom_in_ranges_from_the_fermi_level": {"−1.5 to 0 eV": 0.63, "−0.3 to 0 eV": 0.75, "0 to 0.3 eV": 0.46, "0 to 1.5 eV": 0.65}, "shares_at_the_fermi_level_percent": {"Sr 4d": 51, "Ga 4p": 28, "Ag 4d": 2, "the rest": 18}, "states_at_the_fermi_level_per_eV_per_atom_of_its_element": {"Sr 4d": 0.55, "Ag 4d": 0.036, "Ga 4s": 0.02, "Ga 4p": 1.23}}, "ground_state": {"method": "r²SCAN", "program": "our DFT code", "energy_above_hull_meV_per_atom": 66, "magnetic_order": "none"}, "notes_on_the_results": {"notes": ["Within 1.5 eV of the Fermi level the density of states, per eV and atom and averaged over about 0.1 eV, is highest (0.93) at +1.05 eV. Within 1.5 eV of the Fermi level it is lowest (0.30) at the lower end of that range."]}, "run_times": {"this_property": ["Our DFT code, r²SCAN single point with density of states, 2 runs (7 atoms, 8×8×8 k-mesh, 14×14×14 k-mesh for the density of states): 29 s each on 16 vCPUs (AMD EPYC).", "Of these, the runs added for the analysis of the shells (methods run: r²SCAN) used 7.7 vCPU-minutes.", "Of these, the runs added for the analysis of the Fermi level (methods run: r²SCAN) used 7.7 vCPU-minutes.", "A calculation may also rest on runs that weren't added for it."]}}